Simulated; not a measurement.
{"formula": "In3SnO6", "space_group": "R-3", "property": "vacancy", "of": {"defect": "Sn vacancy", "charge": 0}, "method": {"name": "r²SCAN supercell, relaxed in a fixed cell", "program": "dft", "known_error": "In 25 pure metals the vacancy's energy was 0.3 eV from the measured one on average and up to 1.1 eV off; no alloy or metallic compound was checked, and of magnetic compounds only two oxides, whose O vacancies were 0.3 and 0.9 eV too high."}, "notes": ["An element's sites are numbered in the order in which the structure lists them.", "The values leave out spin–orbit coupling."], "values": {"formation_energy_with_its_atom_put_in_its_element_eV": null, "element_as": null, "change_of_net_moment_muB": null}, "structure": {"cell": {"a": 9.21, "c": 11.027}, "sites": [["In", "18f", 0.0396, 0.2645, 0.2116], ["Sn", "3a", 0, 0, 0], ["Sn", "3b", 0, 0, 0.5], ["O", "18f", 0.0256, 0.1854, 0.8778], ["O", "18f", 0.0274, 0.2102, 0.404]], "relaxed_in": "r²SCAN", "starting_structure": "a calculated one from the Alexandria database"}, "ground_state": {"method": "r²SCAN", "program": "dft", "energy_above_hull_meV_per_atom": 107, "magnetic_order": "none"}, "notes_on_the_results": {"notes": ["Its energy isn't settled. It seems to shift the Fermi level of so small a supercell, which can make its energy far too high. In a supercell of 80 atoms that repeats every 11.0 Å, the calculation gave −1.84 eV for the vacancy on Sn1, against grey Sn (space group Fd-3m). A lone vacancy's energy in this crystal may be very different, so nothing here counts as a value. A learned potential (PET-OMat) gave DFT its first guess."]}, "run_times": {"this_property": ["The learned potential PET-OMat, relaxations of a supercell with a vacancy (79 atoms, 2 defect positions): 25 s on 16 vCPUs (AMD EPYC).", "r²SCAN relaxation in a fixed cell, 4 runs (3×3×3 k-mesh): from 23 s (80 atoms, 5 steps) to 28 s (79 atoms, 5 steps) on 16 vCPUs (AMD EPYC), summing to 1.8 min.", "r²SCAN single point, 3 runs: from 14 s (20 atoms, 108 k-points) to 55 s (79 atoms, 3×3×3 k-mesh) on 4 vCPUs, summing to 1.7 min.", "r²SCAN single point, 2 runs (79 atoms): 25 s (3×3×3 k-mesh) and 72 s (160 k-points) on 16 vCPUs (AMD EPYC).", "Together these used 68 vCPU-minutes.", "Its runs, timed or not, include those on the perfect crystal, but not any shared ones behind its element's energy."]}}